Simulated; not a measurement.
{"formula": "CoTiF6", "space_group": "R-3", "property": "phonon spectrum", "method": {"name": "harmonic phonons by finite displacements in r²SCAN+U", "program": "The DFT code for the forces and phonopy 4.13 for the interpolation, with our own scripts for the force constants and sums", "known_error": "In our tests of r²SCAN on magnetic insulators, mostly with a U, the highest optical frequency at Γ, without any longitudinal shift, was typically 1% from the measured one and at worst 35% (17 crystals), and the entropy, which lacks the spins' part, up to 22% too low (4)."}, "notes": ["The force constants are from frozen waves at 8 distinct wavevectors, on a superlattice that is at least 10 Å across.", "Its magnetic state has less symmetry than its space group, as has any distortion that comes with it, which can split modes, and where it makes two kinds of one named point, the softer is listed.", "The LO–TO splitting is from Born charges and ε∞ found by perturbation theory with PBEsol+U, on the crystal as relaxed in PBEsol+U, with a U of 3.32 eV on Co, so the longitudinal modes and the highest frequency are less sure than the rest.", "The optical frequencies at Γ are without the shift of the longitudinal modes.", "The sums over the modes are given whether or not the crystal survives to each temperature, and leave out anharmonicity, thermal expansion and the spins' part.", "An instability between the calculated wavevectors could be missed, as could a weak one to a uniform strain.", "The Debye temperature is that of a Debye spectrum with the same mean frequency, and can lie far from the usual one, which rests on the sound waves.", "The dispersion's lines are in the reciprocal axes of the conventional cell, and run from Γ up to the wave that doubles the primitive cell. A point with * is interpolated, which is least sure for the lowest branches, and can make a real mode imaginary. At ζ = 0 the longitudinal modes have their shift for that direction. The moments make some equivalent directions unlike. Each line is only one of those, and its indices don't say which.", "Wavevectors q are in the reciprocal axes of the conventional cell.", "The remaining notes are on the crystal's structure and ground state.", "In our tests on five chlorides and bromides, the gap in r²SCAN with a U was up to 1.5 eV too narrow. We have tested no fluoride, whose gap may be several eV too narrow.", "r²SCAN+U can choose the wrong magnetic order, or give one to a crystal that really has none."], "structure": {"cell": {"a": 5.193, "c": 13.442}, "sites": [["Co", "3a", 0, 0, 0], ["Ti", "3b", 0, 0, 0.5], ["F", "18f", 0.0161, 0.4011, 0.2472]], "relaxed_in": "r²SCAN+U (U = 2.3 eV on Co and 1.4 eV on Ti)", "starting_structure": "a calculated one, made by putting other elements into a structure from the Materials Project or the Crystallography Open Database and relaxing it with the learned potential PET-OMat"}, "values": {"has_imaginary_modes": false, "highest_frequency_cm-1": 713, "optical_frequencies_at_gamma_cm-1": [105, 105, 157, 157, 164, 182, 218, 218, 225, 281, 297, 297, 340, 352, 352, 465, 465, 541, 541, 541, 646], "highest_longitudinal_frequency_at_gamma_cm-1": 713, "frequencies_at_zone_boundary_cm-1": {"q = (0, 1/2, 1)": [62, 74, 109, 116, 135, 149, 162, 166, 173, 198, 215, 241, 248, 272, 300, 351, 363, 377, 464, 552, 556, 578, 586, 628], "q = (1/2, 0, 1/2)": [90, 99, 109, 111, 122, 143, 168, 192, 193, 208, 219, 262, 276, 291, 309, 312, 334, 338, 494, 502, 510, 518, 642, 699], "q = (0, 0, 3/2)": [102, 102, 109, 109, 133, 144, 188, 188, 209, 209, 215, 239, 304, 304, 304, 310, 310, 331, 500, 500, 510, 510, 640, 713]}, "dispersion_cm-1": {"(ζ, 0, 0)": {"ζ = 0": [0, 0, 0, 105, 105, 157, 161, 164, 182, 218, 225, 249, 281, 297, 297, 340, 352, 366, 465, 465, 541, 541, 646, 710], "ζ = 3/8*": [70, 81, 101, 110, 123, 148, 162, 178, 189, 208, 220, 254, 269, 295, 302, 318, 344, 355, 479, 497, 523, 538, 643, 690], "ζ = 3/4*": [71, 95, 107, 122, 129, 149, 158, 187, 199, 205, 227, 239, 271, 295, 308, 316, 329, 361, 480, 499, 514, 560, 637, 682], "ζ = 9/8*": [75, 86, 107, 117, 120, 154, 171, 176, 200, 215, 219, 245, 277, 294, 305, 317, 342, 343, 477, 499, 523, 536, 640, 700], "ζ = 3/2": [62, 74, 109, 116, 135, 149, 162, 166, 173, 198, 215, 241, 248, 272, 300, 351, 363, 377, 464, 552, 556, 578, 586, 628]}, "(ζ, ζ, 0)": {"ζ = 0": [0, 0, 0, 105, 105, 157, 161, 164, 182, 218, 225, 249, 281, 297, 297, 340, 352, 366, 465, 465, 541, 541, 646, 710], "ζ = 1/6*": [43, 76, 81, 109, 115, 151, 164, 174, 185, 209, 227, 255, 274, 292, 308, 322, 334, 365, 474, 487, 521, 549, 645, 695], "ζ = 1/4*": [67, 98, 103, 116, 123, 147, 163, 174, 186, 204, 231, 251, 266, 293, 303, 314, 335, 367, 484, 496, 514, 558, 641, 677], "ζ = 1/3*": [86, 95, 106, 120, 135, 143, 157, 171, 191, 194, 230, 240, 261, 284, 299, 321, 354, 368, 481, 502, 530, 569, 634, 649], "ζ = 1/2": [62, 74, 109, 116, 135, 149, 162, 166, 173, 198, 215, 241, 248, 272, 300, 351, 363, 377, 464, 552, 556, 578, 586, 628]}, "(0, 0, ζ)": {"ζ = 0": [0, 0, 0, 105, 105, 157, 157, 182, 183, 218, 218, 264, 281, 297, 297, 343, 352, 352, 465, 465, 541, 541, 646, 713], "ζ = 3/8*": [35, 35, 46, 108, 108, 159, 159, 173, 190, 218, 219, 264, 282, 296, 296, 342, 347, 347, 468, 468, 539, 539, 645, 713], "ζ = 3/4*": [65, 65, 86, 113, 113, 165, 166, 166, 198, 219, 219, 259, 287, 296, 296, 334, 334, 339, 478, 478, 531, 531, 643, 713], "ζ = 9/8*": [89, 89, 114, 114, 116, 154, 178, 178, 207, 215, 215, 248, 298, 299, 299, 320, 320, 334, 490, 490, 520, 520, 641, 713], "ζ = 3/2": [102, 102, 109, 109, 133, 144, 188, 188, 209, 209, 215, 239, 304, 304, 304, 310, 310, 331, 500, 500, 510, 510, 640, 713]}}, "density_of_states": {"bin_width_cm-1": 40, "percent_of_modes": [0, 4, 11, 11, 12, 9, 7, 10, 8, 3, 0, 3, 6, 7, 1, 3, 3, 2]}, "mean_frequency_cm-1": 296, "mean_frequency_by_element_cm-1": {"Co": 216, "Ti": 366, "F": 298}, "debye_temperature_of_the_mean_frequency_K": 568, "widest_gap_cm-1": 87, "branch_groups": [{"branches": 18, "range_cm-1": [0, 377], "kinetic_energy_percent": {"F": 74, "Co": 16}}, {"branches": 6, "range_cm-1": [464, 713], "kinetic_energy_percent": {"F": 79, "Ti": 21}}], "zero_point_energy_meV_per_atom": 55.1, "vibrational_free_energy_meV_per_atom": {"50 K": 55, "100 K": 53, "200 K": 41, "298 K": 21, "600 K": -78, "1000 K": -267}, "vibrational_entropy_J_per_K_mol_atoms": {"50 K": 1.7, "100 K": 6.3, "200 K": 15.8, "298 K": 23.3, "600 K": 38.9, "1000 K": 51.2}, "isochoric_heat_capacity_J_per_K_mol_atoms": {"50 K": 3.8, "100 K": 10.0, "200 K": 17.2, "298 K": 20.5, "600 K": 23.6, "1000 K": 24.4}, "isochoric_specific_heat_at_298_K_J_per_g_K": 0.743, "mean_on_site_force_constant_N_per_m": {"Co": 200, "Ti": 487, "F": 134}, "rms_displacement_along_one_axis_at_298_K_Å": {"Co": 0.09, "Ti": 0.085, "F": 0.122}, "rms_displacement_along_one_axis_at_0_K_Å": {"Co": 0.043, "Ti": 0.04, "F": 0.066}, "rms_displacement_by_axis_at_298_K_Å": {"Co": {"c": 0.09, "perpendicular to c": 0.09}, "Ti": {"c": 0.081, "perpendicular to c": 0.087}, "F": {"c": 0.124, "perpendicular to c": 0.122}}}, "ground_state": {"method": "r²SCAN+U", "program": "dft", "energy_above_hull_meV_per_atom": 0, "magnetic_order": "antiferromagnetic"}, "notes_on_the_results": {"notes": ["The zone's boundary is listed only where a wave doubles the cell. The softest mode there has 43% of its kinetic energy on F, 34% on Co and 23% on Ti.", "The forces are those of its calculated antiferromagnetic order at 0 K."]}, "run_times": {"this_property": ["r²SCAN+U single point, 124 runs (spin-polarised): from 20 s (16 atoms, 96 k-points) to 1.7 min (32 atoms, 48 k-points) on 16 vCPUs, summing to 1.8 h.", "PBEsol+U single point, 4 runs (16 atoms, spin-polarised): from 9 s (24 k-points, light settings) to 25 s (60 k-points) on 4 vCPUs (AMD EPYC), summing to 66 s.", "PBEsol+U single point (16 atoms, 196 k-points, spin-polarised): 18 s on 16 vCPUs (AMD EPYC).", "PBEsol+U search for the lowest filling of the orbitals, 2 runs (16 atoms, spin-polarised, light settings): 6 s (12 k-points) and 59 s (18 k-points) on 4 vCPUs (AMD EPYC).", "PBEsol+U relaxation (16 atoms, 60 k-points, spin-polarised, 7 steps): 17 s on 16 vCPUs (AMD EPYC).", "PBEsol+U single point with band energies, 2 runs (16 atoms, 196 k-points, spin-polarised): 18 s (bands at 51 k-points) and 24 s (bands at 133 k-points) on 16 vCPUs (AMD EPYC).", "PBEsol+U DFPT permittivity and Born charges with their ground state (16 atoms, 75 k-points, further k-points of its own for the field's response, spin-polarised): 2.4 min on 16 vCPUs (AMD EPYC).", "phonopy, phonon spectrum and thermal properties from given force constants (8 atoms): 4 s on 4 vCPUs (AMD EPYC).", "phonopy, phonon density of states from given force constants (8 atoms): 3 s on 4 vCPUs (AMD EPYC).", "phonopy, phonon dispersion from given force constants (8 atoms): 1 s on 4 vCPUs (AMD EPYC).", "Together these used 30 vCPU-hours."]}}